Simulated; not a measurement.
{"formula": "Hf2Zr6Fe", "space_group": "P-62m", "property": "orbital make-up of the electronic states", "method": {"name": "r²SCAN, with Löwdin's projections of the states", "program": "our DFT code", "known_error": "In our tests on 61 crystals, our DFT code and VASP agreed within 0.05 eV on a centre and 1 point on a share nine times in ten, but another choice of orbitals often changes a share by 10 to 60% of itself, and typically moves a centre by 0.1 eV, or by 0.3 for an early metal's d and 0.7 for a metal's p."}, "notes": ["Our DFT code projects the states on free atoms' orbitals, made orthogonal by Löwdin's method, and our own script averages over energy, so counts and shares are approximate.", "A shell's centre is the mean energy of the middle 80% of its filled states, over all its element's atoms, and its marks are the means around their 10% and 90% points. Its count includes its share of the bonds, so a formally empty shell has one too.", "Energies are from the Fermi level, and states are counted down to −12 eV, or −17 for Hf 5d and Zr 4d. A shell may have gaps between its marks, so its centre is a mean and needn't be a level. Weight in a distant band can pull a mark far out, and the centre too.", "Densities of states are of both spins, and are converged to about 5%, except beside narrow peaks and in dips. Those at the Fermi level are averaged over about 0.1 eV, so beside a steep edge they take in its tail.", "The rest of the states lies in shells that aren't named, such as most elements' outer s, or in no orbital, as between the atoms. Most metals' empty p shells aren't projected on, so their neighbours' counts and shares take in part of that weight.", "These states are calculated without spin–orbit coupling, which would split Hf 5d.", "The remaining notes are on the crystal's structure and ground state.", "r²SCAN puts the magnetic metals Cr, Fe and Co too low in energy beside many of their compounds, so one that has been made can seem unstable, most of all where that element is among its competing phases.", "r²SCAN can give a metal moments that are too large, or that the real one lacks, and can choose the wrong order."], "structure": {"cell": {"a": 8.299, "c": 3.295}, "sites": [["Hf", "2c", "1/3", "2/3", 0], ["Zr", "3f", 0.2454, 0, 0], ["Zr", "3g", 0.6139, 0, 0.5], ["Fe", "1b", 0, 0, 0.5]], "relaxed_in": "r²SCAN", "starting_structure": "a calculated one from the Alexandria database"}, "values": {"filled_shells": {"Hf 5d": {"electrons_per_atom": 3.1, "centre_eV": -1.52, "lower_mark_eV": -2.9, "upper_mark_eV": -0.3}, "Zr 4d": {"electrons_per_atom": 3.1, "centre_eV": -1.61, "lower_mark_eV": -3.1, "upper_mark_eV": -0.3}, "Fe 3d": {"electrons_per_atom": 6.9, "centre_eV": -1.85, "lower_mark_eV": -2.9, "upper_mark_eV": -0.7}}, "states_at_the_fermi_level_per_eV_per_atom": 1.2, "mean_states_per_eV_per_atom_in_ranges_from_the_fermi_level": {"−1.5 to 0 eV": 1.17, "−0.3 to 0 eV": 1.07, "0 to 0.3 eV": 1.15, "0 to 1.5 eV": 1.31}, "shares_at_the_fermi_level_percent": {"Zr 4d": 59, "Hf 5d": 20, "Fe 3d": 6, "the rest": 14}, "states_at_the_fermi_level_per_eV_per_atom_of_its_element": {"Hf 5d": 1.1, "Zr 4d": 1.07, "Fe 3d": 0.65}}, "ground_state": {"method": "r²SCAN", "program": "our DFT code", "energy_above_hull_meV_per_atom": 100, "magnetic_order": "antiferromagnetic"}, "notes_on_the_results": {"notes": ["Within 1.5 eV of the Fermi level the density of states, per eV and atom and averaged over about 0.1 eV, is highest (2.04) at +1.30 eV. It stays above half of that from +0.58 to +1.48 eV. Within 1.5 eV of the Fermi level it is lowest (0.81) at −0.40 eV."]}, "run_times": {"this_property": ["Our DFT code, r²SCAN single point with density of states (18 atoms, 165 k-points, 800-point k-mesh for the density of states, spin-polarised): 3.3 min on 16 vCPUs (AMD EPYC)."]}}